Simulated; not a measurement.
{"formula": "Sr2InO3Br", "space_group": "P4/nmm", "property": "refractive index and optical absorption", "method": {"name": "r²SCAN+rVV10 by independent particles, moved to HSE06's gap, without excitons, local fields, phonons or spin–orbit coupling", "program": "dft", "known_error": "In our tests on 54 crystals with direct gaps over 1.2 eV, it missed the refractive index measured below the gap by 3% on average, while Abbe numbers were about a quarter too high, and absorption near the edge was often only half the measured."}, "notes": ["The onsets share the error of HSE06's gap. In our tests on 31 oxides and halides of Zn, Cd, Ga, In, Ge, Sn or Sb, HSE06's gap was nearly always narrower than the measured one, by 0.55 eV on average.", "The remaining notes are on the crystal's structure and ground state.", "The gap in r²SCAN+rVV10 is typically 20 to 30% too narrow, by our tests."], "caution": "The crystal's structure or ground state is in some doubt; see the notes after the results.", "values": {"refractive_index_at_long_wavelengths": 1.9, "electronic_permittivity": 3.6, "refractive_index_at_589_nm": 1.94, "refractive_index_at_589_nm_by_polarisation": {"across c": 1.93, "along c": 1.95}, "birefringence_at_long_wavelengths": 0.016, "birefringence_at_589_nm": 0.017, "abbe_number": 34, "onset_of_direct_absorption_at_1_per_μm_eV": 4.4, "onset_above_band_gap_eV": 0.78, "onset_of_direct_absorption_at_10_per_μm_eV": 5.06, "direct_absorption_at_589_nm_per_μm": 0, "efficiency_of_an_ideal_solar_cell_0.5_μm_thick_by_direct_absorption_percent": 0.0}, "structure": {"origin_choice": 2, "cell": {"a": 4.134, "c": 14.795}, "sites": [["Sr", "2c", 0.25, 0.25, 0.0911], ["Sr", "2c", 0.25, 0.25, 0.3364], ["In", "2c", 0.25, 0.25, 0.7928], ["O", "2c", 0.25, 0.25, 0.933], ["O", "4f", 0.75, 0.25, 0.2319], ["Br", "2c", 0.25, 0.25, 0.5773]], "relaxed_in": "r²SCAN+rVV10", "starting_structure": "a calculated one, made by putting other elements into a structure from the Materials Project or the Crystallography Open Database and relaxing it with the learned potential PET-OMat"}, "ground_state": {"method": "r²SCAN+rVV10", "program": "dft", "energy_above_hull_meV_per_atom": 25, "magnetic_order": "none"}, "notes_on_the_results": {"notes": ["Every transition is moved up by 0.85 eV, which makes the least direct gap 4.39 eV, as in HSE06. The band gap in HSE06 is 3.63 eV, and without phonons nothing is absorbed between the two.", "The transition across r²SCAN+rVV10's least direct gap, at Γ, is allowed: its Kane energy 2|p|²/m is 5.11 eV, as a mean over polarisations (4.3 across c and 6.7 along c). That is summed over the 3 transitions within about 0.03 eV of the lowest.", "The polarisations' onsets lie close together: their spread, from where one reaches 1 per μm to where all do, is 0.01 eV.", "Up to 11 eV, the mean ε₂, smoothed by 0.1 eV, has peaks of 5.8 at 7.9 eV and 5.7 at 9.0 eV.", "The remaining notes are on the crystal's structure and ground state.", "The crystal's strongest bonds, judged by their lengths, formed layers before its relaxation, and now form a three-dimensional network."]}, "run_times": {"this_property": ["HSE06 single point with band energies (14 atoms, 36 k-points, bands at 2 k-points): 17 s on 16 vCPUs (Intel Xeon).", "r²SCAN+rVV10 single point with independent-particle optics (14 atoms, 64 k-points, 16-point k-mesh for the optics, 129 bands, k·p interpolation between the k-points): 49 s on 4 vCPUs (Intel Xeon).", "r²SCAN+rVV10 single point with independent-particle optics (14 atoms, 64 k-points, 1 k-point for the optics, 48 empty bands): 20 s on 4 vCPUs (Intel Xeon).", "Together these used 9.1 vCPU-minutes."]}}